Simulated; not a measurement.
{"formula": "MgAu8Ga2", "space_group": "P-1", "property": "Mössbauer parameters", "of": {"nucleus": "197Au"}, "method": {"name": "r²SCAN", "program": "dft", "known_error": "Those of linear gold(I) were 11 to 38% too small, and those of square-planar gold(III) up to 1.9 mm/s off, most of all where the measured one is near zero."}, "notes": ["Spin–orbit coupling is left out, which can move the gradients at and beside Au. In our tests it moved some heavy elements' by next to nothing, and Bi's in Bi₂Se₃ by over half."], "values": {"sites": {"Au1": {"isomer_shift_mm_per_s": null, "quadrupole_splitting_mm_per_s": -1.9, "Vzz_1e21_V_per_m2": -17.1, "asymmetry": 0.56, "Vzz_axis": "towards a neighbouring Au"}, "Au2": {"isomer_shift_mm_per_s": null, "quadrupole_splitting_mm_per_s": 1.14, "Vzz_1e21_V_per_m2": 10.2, "asymmetry": 0.6, "Vzz_axis": "at 70° to its shortest bond (to Ga)"}, "Au3": {"isomer_shift_mm_per_s": null, "quadrupole_splitting_mm_per_s": 0.72, "Vzz_1e21_V_per_m2": 6.49, "asymmetry": 0.53, "Vzz_axis": "at 41° to its shortest bond (to Ga)"}, "Au4": {"isomer_shift_mm_per_s": null, "quadrupole_splitting_mm_per_s": -1.43, "Vzz_1e21_V_per_m2": -13.0, "asymmetry": 0.44, "Vzz_axis": "at 51° to its shortest bond (to Ga)"}}}, "structure": {"cell": {"a": 4.847, "b": 6.128, "c": 7.423, "alpha": 108.75, "beta": 105.43, "gamma": 99.1}, "sites": [["Mg", "1a", 0, 0, 0], ["Au", "2i", 0.1838, 0.9658, 0.3803], ["Au", "2i", 0.2114, 0.4461, 0.339], ["Au", "2i", 0.2939, 0.6514, 0.0453], ["Au", "2i", 0.3737, 0.8595, 0.761], ["Ga", "2i", 0.267, 0.3772, 0.684]], "relaxed_in": "r²SCAN", "starting_structure": "a calculated one from the Alexandria database"}, "ground_state": {"method": "r²SCAN", "program": "dft", "energy_above_hull_meV_per_atom": 19, "magnetic_order": "none"}, "notes_on_the_results": {"notes": ["The parameters are for atoms at rest. Velocities are for the γ ray of 77.3 keV. The splitting has the sign of eQVzz, for the ground level's tabulated quadrupole moment Q of +547 mb (Stone, IAEA, INDC(NDS)-0833, 2021). A site's number counts its element's sites in the structure's order.", "At Au1 the isomer shift comes out as +1.53 mm/s.", "At Au2 the isomer shift comes out as +1.08 mm/s.", "At Au3 the isomer shift comes out as +1.26 mm/s.", "At Au4 the isomer shift comes out as +0.35 mm/s.", "By Löwdin's projections in the DFT code, Au1's d orbitals hold 9.71 electrons, and dxy + dx²−y² − (dxz + dyz)/2 − dz² is +0.03, with z along the axis of Vzz; Au2's d orbitals hold 9.70 electrons, and dxy + dx²−y² − (dxz + dyz)/2 − dz² is −0.04, with z along the axis of Vzz; Au4's d orbitals hold 9.77 electrons, and dxy + dx²−y² − (dxz + dyz)/2 − dz² is +0.04, with z along the axis of Vzz. These counts move charge from anions to cations, so they compare only between sites with like neighbours, and to about 0.03 electron. A positive imbalance makes Vzz more positive, but uneven p orbitals, which aren't counted, often outweigh it.", "The isomer shift is against a source in Pt, from the density at the nucleus by a straight line that is fitted to the measured shifts of 12 sites. It misses those by nearly a fifth of their range, so the shift isn't given as a value."]}, "run_times": {"this_property": ["r²SCAN single point with electric field gradients (11 atoms, 1,134 k-points): 2.0 min on 16 vCPUs (Intel Xeon).", "r²SCAN single point with electric field gradients on a coarser k-mesh as a check (11 atoms, 539 k-points): 67 s on 16 vCPUs (Intel Xeon).", "r²SCAN single point (11 atoms, 539 k-points): 46 s on 16 vCPUs (AMD EPYC).", "Together these used 63 vCPU-minutes."]}}